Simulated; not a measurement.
{"formula": "Y12Ni6Ga", "space_group": "Im-3", "property": "magnetic ground state among collinear orders", "method": {"name": "r²SCAN", "program": "dft", "known_error": "On metals of V to Ni other than oxides and halides in our tests, it told rightly whether a magnet has a net moment or is an antiferromagnet in 82 of 96, made strong magnets' net moments 14% too large on average, and gave moments to 13 of 22 that have no magnetic order. Its competing phases and elements may have used any of our builds. Put on one zero, their energies agreed within 0.13 meV per atom in nine of ten, but about one magnetic run in fifty ended in another state."}, "notes": ["The moments are spins alone, and a site's is that within a sphere whose radius is about 0.4 of its atom's shortest bond."], "caution": "Some of these results are doubtful; see the notes after them.", "values": {"magnetic_order": "ferromagnetic", "kind_of_order_is_decided_in_this_method": false, "net_moment_μB_per_formula_unit": 1.74, "magnetisation_T": 0.045, "site_moments_μB": {"Ni": 0.07}, "spin_polarisation_at_fermi_level_percent": -5, "list_of_orders": [{"order": "parallel spins", "energy_meV_per_magnetic_atom": 0}, {"order": "no moments", "energy_meV_per_magnetic_atom": 4.1}]}, "structure": {"cell": {"a": 9.674}, "sites": [["Y", "24g", 0, 0.1877, 0.3014], ["Ni", "12e", 0.1212, 0, 0.5], ["Ga", "2a", 0, 0, 0]], "relaxed_in": "r²SCAN", "starting_structure": "a calculated one from the Alexandria database"}, "ground_state": {"method": "r²SCAN", "program": "dft", "energy_above_hull_meV_per_atom": 6}, "notes_on_the_results": {"notes": ["By their coarse meshes of k-points, the list's energies can be several meV off.", "The polarisation is averaged over about 0.1 eV, and is negative since it favours the minority spin.", "The magnetic order is undecided, since the lowest states are too close to rank with confidence. One of them has no moments, and the values are for another. DFT often gives a metal weak moments that the real one lacks, so this one's may not be real.", "This is the lowest state found from eight collinear starts. The list's distances and energies, per Ni, are from rougher runs with fewer k-points, on the structure relaxed from parallel spins. With the full k-points, and relaxed only where that promised a gain, the best other state lies 3.4 meV per Ni higher. Most of the moment lies outside the spheres of the atoms that count as magnetic, so these energies aren't couplings between those atoms' spins."]}}